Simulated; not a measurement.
{"formula": "NaNO2", "space_group": "Imm2", "property": "relaxed structure and ground state", "method": {"name": "vdW-DF2", "program": "VASP 6.6.1", "in_general": "The crystal is relaxed with density functional theory in VASP, a plane-wave PAW code, using vdW-DF2, a nonlocal van der Waals functional, with spin. DFT starts from a learned potential's guess (PET-MAD or PET-OMat) where that lies near the starting structure, and from the starting structure too where the guess goes far. A few collinear magnetic orders are tried wherever a moment survives, and the relaxation keeps the starting symmetry unless such an order lowers it. All this is at 0 K, for perfectly ordered crystals, without zero-point energy, spin–orbit coupling or a Hubbard U. VASP gives the energies, forces and stresses, and our own optimiser moves the atoms and the cell, with the stress corrected for the finite cutoff."}, "structure": {"cell": {"a": 3.541, "b": 5.475, "c": 5.586}, "sites": [["Na", "2a", 0, 0, 0], ["N", "2a", 0, 0, 0.4616], ["O", "4d", 0, 0.1964, 0.5862]], "relaxed_in": "vdW-DF2", "starting_structure": "a measured one from the Crystallography Open Database", "before_relaxation": {"space_group": "Imm2", "cell": {"a": 3.502, "b": 5.379, "c": 5.521}, "sites": [["Na", "2a", 0, 0, 0], ["N", "2a", 0, 0, 0.4656], ["O", "4d", 0, 0.1965, 0.5883]]}}, "values": {"volume_Å3_per_atom": 13.54, "density_g_per_cm3": 2.12, "formation_energy_eV_per_atom": -0.982, "band_gap_eV": 2.41, "least_direct_gap_eV": 2.57, "magnetic_order": "none"}, "measured": ["Measured at 30 K: a = 3.502 Å, b = 5.379 Å and c = 5.521 Å (Gohda et al., Acta Crystallographica B, 2000; COD 2101996). The relaxed volume is 4.1% larger. In the measured cell, the relaxed fractional coordinates put every atom within 0.02 Å of its measured place."], "notes_on_the_results": {"notes": ["Relaxed NaNO₂: space group Imm2, 4 atoms in the primitive cell, 13.54 Å³ per atom, 2.12 g/cm³", "Neighbours: Na has 6 O (4 at 2.48 and 2 at 2.55 Å) and 1 N at 2.58 Å [1 more N at 3.01 Å]. N has 2 O at 1.28 Å (114° apart) and 1 Na at 2.58 Å. O has 1 N at 1.28 Å and 3 Na (2 at 2.48 and 1 at 2.55 Å). The shortest Na–Na distance is 3.54 Å.", "Formation energy: −0.982 eV per atom, from bcc Na (space group Im-3m), N₂ molecules and O₂ molecules.", "Magnetism: no moments survive from a start with parallel spins.", "Band gap (vdW-DF2): 2.41 eV, indirect, from the zone-boundary point k = (0.5, 0.5, 0.5) to a point near k = (0.44, 0, 0). The least direct gap is 2.57 eV, at a point near k = (0.47, 0, 0.03). Here k is in the reciprocal axes of the conventional cell."]}, "run_times": {"this_calculation": ["The learned potential PET-MAD, first guess at the structure, which DFT may not use (4 atoms): 13 s on 4 vCPUs (Intel Xeon).", "VASP, vdW-DF2 single point, 2 runs (4 atoms): 13 s (96 k-points, spin-polarised, light settings) and 17 s (384 k-points) on 16 vCPUs.", "The learned potential PET-OMat, finite-difference Hessian to precondition DFT's relaxation (4 atoms): 9 s on 4 vCPUs (AMD EPYC).", "VASP, vdW-DF2 relaxation (4 atoms, 96 k-points, 4 steps): 43 s on 16 vCPUs (AMD EPYC).", "VASP, vdW-DF2 single point with band energies (4 atoms, 180 k-points, bands at 257 k-points): 35 s on 16 vCPUs (Intel Xeon).", "Together these used 30 vCPU-minutes."]}}